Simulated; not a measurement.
{"formula": "Ni3Pd3Se8", "space_group": "R-3m", "property": "magnetocrystalline anisotropy and orbital moments", "method": {"name": "r²SCAN with spin–orbit coupling, in the projected form, by second variation, summed by tetrahedra", "program": "dft", "known_error": "On 20 ferromagnetic metals in our tests, given their measured structures and orders, it had the measured easy direction for 16 and the anisotropy constant within a factor of two for 10, but another order can reverse its sign. r²SCAN has no unique form for spins that can tilt. On 60 random magnets with small cells, in the DFT code but with smearing, older PAW data and coarser k-meshes, the spin–orbit part in its multicollinear form, which we trust less, differed from the projected form's by a median of 21%, and had the other sign for 6. In the projected form, second variation came within 10% of self-consistent runs for 56 of the 58 of those that had both."}, "notes": ["The anisotropy is for 0 K, and includes the dipolar energy. We haven't tested the orbital moments against measurements.", "An element's sites are numbered as they come in the structure.", "The remaining notes are on the crystal's structure and ground state.", "Without a U, r²SCAN can turn an insulating sulfide or selenide with moments into a metal, as r²SCAN did GaV₄S₈ in our tests, though most such metals had no gap in HSE06 either.", "r²SCAN can give a metal moments that are too large, or that the real one lacks, and can choose the wrong order."], "caution": "The crystal's structure or ground state is in some doubt; see the notes after the results.", "values": {"anisotropy_constant_MJ_per_m3": 0.12, "anisotropy_energy_meV_per_magnetic_atom": 0.19, "easy_axis": "c", "direction_is_clear_of_the_k_point_error": true, "orbital_moments_μB": {"spins along c": {"Ni1": 0.055, "Ni2": 0.03, "Pd": 0.005}, "spins along a": {"Ni1": 0.048, "Ni2": 0.034, "Pd": 0.006}}}, "structure": {"cell": {"a": 7.255, "c": 17.665}, "sites": [["Ni", "3a", 0, 0, 0], ["Ni", "6c", 0, 0, 0.376], ["Pd", "9d", 0.5, 0, 0.5], ["Se", "6c", 0, 0, 0.2462], ["Se", "18h", 0.1578, 0.8422, 0.0818]], "relaxed_in": "r²SCAN", "starting_structure": "a calculated one from the Alexandria database"}, "ground_state": {"method": "r²SCAN", "program": "dft", "energy_above_hull_meV_per_atom": 32, "magnetic_order": "ferrimagnetic", "kind_of_order_is_decided_in_this_method": false}, "notes_on_the_results": {"notes": ["Spin–orbit coupling is added to the collinear state by second variation. In r²SCAN the spin moments within atomic spheres are Ni1 0.88, Ni2 −0.34, Pd 0.05 μB. The magnetic atoms are taken to be those of Ni1.", "The easy axis is c. Spins at right angles to it, along a, cost 0.193 meV per magnetic atom more, so K = 0.115 MJ/m³, to within about 0.042 from the k-points and how they are summed.", "In meV per magnetic atom, the energy along a less that along c is made of +0.126 from spin–orbit coupling in second variation with smearing, +0.067 from removing the smearing and +0.001 from the dipolar fields between the atoms (without a sample's shape). Half the change in each element's spin–orbit energy is Ni −0.056, Pd +0.057, Se +0.124. That splits what two elements cause together equally between them, and would add up to the first part if second order were exact. The shares leave out what removing the smearing adds, so they are at best a rough guide to which element causes the anisotropy.", "Orbital moments are means over a site's atoms, projected on orthogonalised (Löwdin) atomic orbitals, in second variation, and positive where parallel to the atom's spin.", "The dipolar part is summed over the spin density of the run without spin–orbit coupling. It leaves out each atom's field on itself, taking an atom to be all the points that lie nearest to it.", "In its projected form, r²SCAN sees the spin density only along the direction that is being tested, so a tilt of the spins away from that direction has no exchange field.", "The finest k-mesh has 1,000 points. The directions' energies are summed on it by tetrahedra, which have no smearing but converge more slowly with the k-mesh. The density, the spin and orbital moments and the elements' shares have a Gaussian smearing of 0.1 eV. The PAW data and the cutoff, of 528 eV, are the defaults of the DFT code.", "The remaining notes are on the crystal's structure and ground state.", "The magnetic order is undecided, since the lowest states are too close to rank with confidence."]}, "run_times": {"this_property": ["r²SCAN single point (14 atoms, 5×5×5 k-mesh, spin-polarised): 84 s on 4 vCPUs (Intel Xeon).", "NumPy and SciPy, dipolar sum over the spin density: 17 s on 4 vCPUs (Intel Xeon).", "r²SCAN single point with force-theorem magnetic anisotropy, continued from the converged state (14 atoms, 5×5×5 k-mesh, 10×10×10 k-mesh for the non-self-consistent bands, spin-polarised): 5.2 min on 4 vCPUs (Intel Xeon).", "Together these used 27 vCPU-minutes."]}}